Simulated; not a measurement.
{"material": "amorphous SiO₂/largely crystalline HfO₂ with an oxide layer of 75% Ta and 25% B", "family": "dipole layers between amorphous silica and largely crystalline hafnia", "design": {"dopant": "Ta", "codopant": "B", "share": 25}, "added_cations_1e14_per_cm2": {"B": 1.81, "Ta": 5.44}, "method": "Learned potentials made this structure. NEP89 quenched the two films, and PET-MAD relaxed them, and then, with every mass set to 25 u, melted the middle of the stack at 5000 K, held it at 3200 K for 4.5 ps, cooled it to 1400 K in 9 ps and then to 100 K, and relaxed it. r²SCAN at 500 eV (PAW, Γ point, dipole correction) then relaxed it for up to 12 steps, towards 0.12 eV/Å. Atoms tagged 0 stayed where the potentials put them, and those tagged 2 moved as one body. The undoped stacks' and crystalline oxides' values were calculated beforehand in the DFT code, with the same PAW files. A threshold shift is the vacuum step of a blank, which is the same stack with a layer of HfO₂, less this stack's.", "check_against_measurements": "This method missed its check: for six elements, differences between mean shifts were 0.32 V off, where 0.25 was allowed and predicting no change gives 0.44. That supports a large change's direction, and not its size. The other quantities are unchecked.", "limits": "There is no silicon channel, gate metal or fixed charge, and the layer was put at the interface by hand. The potentials have no explicit long-range electrostatics. PET-MAD's energies favour large dipoles more than r²SCAN's do, so it probably exaggerates differences between layers. The slab's free faces can set its gap. The melt's height is fixed by an assumed volume for each oxide, which the added thickness mostly repeats.", "note": "This is one small glass. Its step scatters from glass to glass by 0.6 to 1.2 V, depending on the layer, so only the mean of many is a prediction. A state's shares are as the DFT code divides it among the atoms, and another division would give other shares.", "zero_of_the_shifts": "The blank only adds HfO₂ to HfO₂, which should shift nothing, yet its vacuum step lies 0.26 ± 0.05 V from that of the stack with no layer, for an unknown cause. So the zero of these shifts is unsure by about that much, and those from the blank were mostly more negative than the measured ones. This layer's mean shift is negative from the blank and positive from the stack with no layer, so the calculation doesn't show which way it moves a threshold.", "threshold_shift_of_all_cells_V": {"mean": -0.189, "standard_error": 0.071, "cells": 127, "mean_from_the_stack_with_no_layer": 0.075}, "r2SCAN": {"vacuum_step_hafnia_less_silica_eV": -0.714, "slab_gap_eV": 3.769, "highest_filled_state_shares": {"Si": 0.0, "O": 0.95, "Hf": 0.05, "Ta": 0.0, "B": 0.0}, "lowest_empty_state_shares": {"Si": 0.01, "O": 0.35, "Hf": 0.04, "Ta": 0.58, "B": 0.01}, "threshold_shift_V": -0.682, "largest_force_left_eV_per_angstrom": 0.056, "dopants": {"B": {"effective_coordination_number": 2.96, "oxygen_bond_angstrom": 1.37, "share_of_its_oxygens_on_Si": 0.17, "share_of_its_oxygens_on_Hf": 0.17}, "Ta": {"effective_coordination_number": 5.13, "oxygen_bond_angstrom": 1.932, "share_of_its_oxygens_on_Si": 0.24, "share_of_its_oxygens_on_Hf": 0.52}}, "Si_O_Si_bridges": 44, "oxygens_on_one_Si": 8, "O_O_bonds": 0}, "structure_from_the_learned_potentials": {"cell_angstrom": [10.5, 10.5, 29.0], "elements": "Si O O Si O O O O O O O O O O Si O O O O Si O Si O Si O O O Si O O Si O Si Si O O O O O Si O O Si Si Si Si Si O O O O O O Si Si O O O Si Si Si Si O O O O O O Si Si O O O O Hf O O Hf Hf O O Hf O O O O O Hf Hf O O Hf Hf O O Hf O O O O O Hf O O O Hf Hf Hf O O Hf O O O Hf O O O O O O O O Hf O Hf Hf Hf Hf O O O O O O O O Hf Hf Hf Hf O O O O O O Ta O O B O B Ta O O O Ta O Ta O O Ta O Ta O O O O O", "tags": "10011111001101001000000010101101100110010001010000011001001111001111100122122122222111111222112121112121222112121222112211221121211122121222111111111111111111111111111111", "positions_angstrom": [[5.812, 5.304, 9.7], [6.033, 1.217, 6.145], [3.886, 8.082, 8.461], [3.564, 5.682, 11.59], [1.213, 0.871, 11.675], [10.364, 6.942, 11.479], [10.055, 0.023, 9.951], [7.052, 4.353, 10.035], [4.447, 2.524, 7.872], [1.002, 2.716, 5.109], [3.452, 4.903, 13.039], [7.908, 2.361, 11.399], [8.086, 0.843, 7.831], [1.373, 7.831, 9.522], [3.244, 1.565, 8.402], [6.092, 9.52, 7.678], [2.138, 5.856, 10.947], [9.304, 9.105, 7.88], [6.905, 5.936, 5.874], [1.547, 9.244, 5.712], [5.449, 5.414, 8.124], [9.769, 4.477, 8.341], [0.288, 3.91, 7.241], [2.596, 6.413, 5.835], [6.462, 0.527, 12.114], [10.462, 9.365, 5.433], [7.669, 9.821, 9.982], [6.982, 0.121, 6.848], [4.236, 7.122, 11.903], [4.514, 4.82, 10.58], [2.14, 1.703, 5.723], [9.298, 4.446, 11.721], [5.872, 7.171, 11.893], [4.805, 9.402, 8.648], [7.857, 9.764, 5.779], [9.202, 3.309, 9.285], [0.469, 9.131, 12.385], [8.753, 5.523, 7.651], [1.642, 5.239, 5.237], [2.112, 2.124, 11.342], [5.622, 3.816, 5.973], [9.032, 7.354, 5.816], [8.516, 5.862, 6.087], [7.819, 1.286, 12.581], [4.952, 2.414, 6.321], [0.083, 4.14, 12.682], [9.152, 8.893, 6.245], [4.192, 6.049, 5.816], [2.104, 0.169, 5.171], [2.278, 7.878, 5.13], [9.487, 4.816, 5.226], [2.724, 2.055, 9.852], [9.139, 0.365, 12.438], [5.515, 5.344, 6.488], [2.284, 7.912, 8.213], [5.136, 9.632, 10.211], [2.138, 6.531, 7.39], [2.01, 1.713, 7.359], [8.812, 10.256, 8.924], [10.428, 10.416, 11.565], [0.81, 6.509, 10.281], [8.37, 3.664, 10.641], [3.814, 0.082, 8.239], [1.738, 9.137, 7.316], [0.138, 5.445, 9.313], [10.14, 3.114, 13.857], [6.269, 6.71, 10.38], [3.417, 2.088, 12.356], [6.49, 9.802, 11.074], [0.465, 4.179, 5.651], [3.65, 2.209, 5.374], [6.615, 8.562, 12.087], [7.224, 10.076, 23.825], [1.977, 3.065, 23.842], [7.433, 8.308, 19.776], [1.977, 10.07, 23.83], [4.42, 6.562, 23.891], [2.229, 8.302, 19.707], [5.849, 3.065, 22.351], [9.664, 3.069, 23.888], [7.224, 3.073, 23.818], [0.604, 10.071, 22.359], [9.666, 6.572, 23.882], [3.556, 8.382, 17.793], [8.895, 4.922, 18.215], [8.595, 10.045, 20.081], [6.044, 2.818, 16.603], [4.986, 3.081, 18.465], [7.498, 4.848, 19.768], [1.976, 6.572, 23.841], [4.42, 3.06, 23.886], [0.606, 3.072, 22.368], [2.276, 4.75, 19.689], [6.163, 4.88, 18.278], [9.989, 4.82, 22.073], [4.913, 10.06, 18.608], [2.013, 8.318, 21.879], [0.829, 10.077, 20.238], [6.061, 9.951, 20.273], [0.614, 5.471, 13.414], [7.261, 8.32, 21.874], [3.43, 8.322, 15.681], [9.987, 8.321, 22.067], [0.83, 6.601, 20.232], [2.016, 4.823, 21.886], [8.519, 8.32, 23.456], [3.268, 1.313, 23.464], [7.654, 1.326, 19.798], [0.823, 5.051, 18.299], [7.262, 4.828, 21.87], [2.188, 1.378, 19.598], [4.42, 10.063, 23.889], [4.788, 6.496, 16.268], [9.666, 10.07, 23.882], [8.516, 1.32, 23.453], [7.26, 1.321, 21.867], [8.678, 6.584, 20.006], [6.2, 1.152, 18.44], [9.988, 1.324, 22.069], [4.733, 1.314, 22.067], [3.36, 10.087, 19.871], [3.364, 6.616, 19.815], [4.738, 4.816, 22.076], [3.268, 8.312, 23.464], [3.423, 2.938, 19.932], [4.862, 6.489, 18.414], [8.516, 4.82, 23.456], [10.093, 9.91, 18.651], [5.85, 10.066, 22.356], [0.81, 3.048, 20.177], [3.701, 4.72, 18.209], [2.956, 10.253, 15.66], [2.013, 1.325, 21.879], [4.736, 8.314, 22.073], [8.872, 8.319, 18.292], [7.226, 6.572, 23.835], [1.497, 2.577, 17.861], [0.607, 6.571, 22.364], [5.855, 6.566, 22.361], [3.272, 4.814, 23.469], [10.083, 3.242, 18.414], [1.35, 0.157, 17.828], [3.718, 1.319, 17.887], [3.124, 2.698, 15.324], [9.312, 1.28, 18.335], [5.133, 8.404, 14.691], [6.306, 6.313, 13.204], [0.494, 7.427, 13.281], [7.149, 5.096, 15.32], [0.821, 8.138, 18.296], [10.116, 2.597, 15.123], [6.106, 6.579, 20.187], [9.08, 7.311, 15.665], [2.153, 1.286, 16.475], [9.536, 7.657, 14.394], [9.878, 6.735, 16.551], [6.03, 8.34, 18.276], [6.229, 6.855, 15.056], [9.145, 3.021, 16.036], [10.032, 6.579, 18.553], [5.696, 3.31, 13.949], [7.71, 1.81, 14.091], [7.219, 3.246, 15.328], [0.552, 1.665, 15.483], [3.908, 3.23, 13.743], [8.644, 3.115, 19.916], [2.023, 7.696, 14.392], [1.242, 3.43, 11.759], [7.733, 7.639, 15.844], [6.131, 3.102, 20.174]]}, "structure_after_r2SCAN": {"cell_angstrom": [10.5, 10.5, 29.0], "elements": "Si O O Si O O O O O O O O O O Si O O O O Si O Si O Si O O O Si O O Si O Si Si O O O O O Si O O Si Si Si Si Si O O O O O O Si Si O O O Si Si Si Si O O O O O O Si Si O O O O Hf O O Hf Hf O O Hf O O O O O Hf Hf O O Hf Hf O O Hf O O O O O Hf O O O Hf Hf Hf O O Hf O O O Hf O O O O O O O O Hf O Hf Hf Hf Hf O O O O O O O O Hf Hf Hf Hf O O O O O O Ta O O B O B Ta O O O Ta O Ta O O Ta O Ta O O O O O", "tags": "10011111001101001000000010101101100110010001010000011001001111001111100122122122222111111222112121112121222112121222112211221121211122121222111111111111111111111111111111", "positions_angstrom": [[5.664, 5.146, 9.7], [6.033, 1.217, 6.145], [3.886, 8.082, 8.461], [3.466, 5.785, 11.628], [1.09, 0.966, 11.722], [10.078, 6.968, 11.323], [10.081, 0.034, 9.907], [6.687, 3.958, 10.112], [4.447, 2.524, 7.872], [1.002, 2.716, 5.109], [3.432, 4.942, 13.037], [8.119, 2.076, 11.25], [8.086, 0.843, 7.831], [1.314, 7.815, 9.471], [3.244, 1.565, 8.402], [6.092, 9.52, 7.678], [1.956, 6.179, 11.267], [9.304, 9.105, 7.88], [6.905, 5.936, 5.874], [1.547, 9.244, 5.712], [5.449, 5.414, 8.124], [9.769, 4.477, 8.341], [0.288, 3.91, 7.241], [2.596, 6.413, 5.835], [6.475, 0.406, 12.069], [10.462, 9.365, 5.433], [7.688, 9.772, 9.933], [6.982, 0.121, 6.848], [4.315, 7.142, 11.836], [4.219, 4.913, 10.458], [2.14, 1.703, 5.723], [9.038, 4.392, 11.604], [5.945, 7.048, 11.818], [4.805, 9.402, 8.648], [7.857, 9.764, 5.779], [9.022, 3.34, 9.175], [0.678, 9.043, 12.148], [8.753, 5.523, 7.651], [1.642, 5.239, 5.237], [1.999, 2.184, 11.29], [5.622, 3.816, 5.973], [9.032, 7.354, 5.816], [8.516, 5.862, 6.087], [7.884, 1.083, 12.498], [4.952, 2.414, 6.321], [-0.126, 4.099, 12.505], [9.152, 8.893, 6.245], [4.192, 6.049, 5.816], [2.104, 0.169, 5.171], [2.278, 7.878, 5.13], [9.487, 4.816, 5.226], [2.66, 2.029, 9.828], [9.14, 0.067, 12.415], [5.515, 5.344, 6.488], [2.284, 7.912, 8.213], [5.148, 9.552, 10.209], [2.138, 6.531, 7.39], [2.01, 1.713, 7.359], [8.825, 10.261, 8.908], [10.468, 10.341, 11.508], [0.685, 6.555, 10.265], [8.18, 3.497, 10.553], [3.814, 0.082, 8.239], [1.738, 9.137, 7.316], [0.223, 5.344, 9.339], [10.008, 2.992, 13.619], [6.339, 6.462, 10.362], [3.303, 2.184, 12.288], [6.526, 9.689, 11.03], [0.465, 4.179, 5.651], [3.65, 2.209, 5.374], [6.742, 8.412, 11.973], [7.035, 9.832, 23.503], [1.787, 2.821, 23.52], [7.265, 8.071, 19.455], [1.787, 9.825, 23.508], [4.23, 6.318, 23.569], [2.064, 8.082, 19.399], [5.659, 2.821, 22.029], [9.474, 2.825, 23.566], [7.034, 2.828, 23.496], [0.414, 9.826, 22.036], [9.476, 6.328, 23.56], [3.396, 8.129, 17.53], [8.721, 4.702, 17.902], [8.426, 9.802, 19.752], [6.015, 2.612, 16.375], [4.815, 2.856, 18.188], [7.336, 4.614, 19.458], [1.787, 6.328, 23.519], [4.23, 2.816, 23.564], [0.416, 2.827, 22.045], [2.092, 4.502, 19.379], [5.982, 4.65, 17.994], [9.799, 4.576, 21.751], [4.754, 9.827, 18.305], [1.823, 8.073, 21.557], [0.655, 9.862, 19.905], [5.883, 9.695, 19.952], [0.318, 5.419, 13.295], [7.071, 8.075, 21.552], [3.414, 8.116, 15.429], [9.798, 8.077, 21.745], [0.637, 6.348, 19.905], [1.826, 4.578, 21.564], [8.329, 8.076, 23.134], [3.079, 1.068, 23.142], [7.499, 1.093, 19.481], [0.657, 4.797, 17.985], [7.073, 4.583, 21.548], [2.011, 1.154, 19.315], [4.23, 9.818, 23.567], [4.686, 6.289, 15.999], [9.476, 9.826, 23.56], [8.326, 1.076, 23.131], [7.07, 1.076, 21.545], [8.502, 6.35, 19.707], [6.04, 0.907, 18.138], [9.798, 1.079, 21.747], [4.543, 1.069, 21.745], [3.189, 9.857, 19.554], [3.167, 6.375, 19.526], [4.548, 4.572, 21.754], [3.079, 8.068, 23.142], [3.261, 2.708, 19.645], [4.675, 6.251, 18.15], [8.326, 4.576, 23.134], [9.924, 9.68, 18.322], [5.66, 9.822, 22.034], [0.642, 2.806, 19.868], [3.527, 4.486, 17.909], [2.942, 10.053, 15.411], [1.823, 1.081, 21.557], [4.546, 8.07, 21.751], [8.714, 8.066, 17.982], [7.036, 6.327, 23.513], [1.353, 2.337, 17.585], [0.417, 6.326, 22.042], [5.665, 6.322, 22.039], [3.082, 4.569, 23.147], [9.916, 3.011, 18.075], [1.188, -0.083, 17.465], [3.573, 1.1, 17.617], [3.126, 2.583, 15.221], [9.134, 1.042, 18.014], [5.16, 8.271, 14.529], [6.334, 6.139, 13.092], [0.495, 7.348, 13.073], [7.147, 4.964, 15.226], [0.66, 7.92, 18.004], [10.083, 2.444, 14.872], [5.925, 6.356, 19.87], [9.109, 7.242, 15.423], [2.071, 1.062, 16.205], [9.679, 7.816, 14.282], [9.822, 6.499, 16.254], [5.885, 8.106, 17.93], [6.225, 6.71, 14.915], [9.182, 2.87, 15.851], [9.876, 6.339, 18.263], [5.714, 3.216, 13.763], [7.739, 1.661, 13.974], [7.204, 3.118, 15.159], [0.536, 1.507, 15.123], [3.901, 3.235, 13.691], [8.48, 2.885, 19.585], [2.081, 7.466, 14.122], [1.104, 3.521, 11.557], [7.758, 7.546, 15.55], [5.97, 2.858, 19.861]]}, "run_times": ["melt and quench of 2 cells with the learned potential PET-MAD, 64 runs (170 atoms): 2,229 to 7,857 s each on 4 vCPUs (AMD EPYC, Intel Xeon).", "r²SCAN relaxation, 128 runs (170 atoms): 117 to 1,176 s each on 16 vCPUs (AMD EPYC, Intel Xeon).", "HSE06 single point, 4 runs (170 atoms): 427 to 1,407 s each on 16 vCPUs (AMD EPYC, Intel Xeon)."]}